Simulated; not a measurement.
{"formula": "PbTi2O6", "space_group": "C2/m", "property": "Seebeck coefficient against doping and temperature", "of": {"carriers": "holes"}, "method": {"name": "Boltzmann equation at a constant relaxation time, on HSE06's bands with spin–orbit coupling", "program": "The DFT code and BoltzTraP2 26.3.1", "known_error": "In our only tests with gaps over 1 eV in r²SCAN, on three oxides and TiCoSb, whose gaps reach 2.2 eV, it fell short of all 14 measured coefficients, typically by a third. Our tests had bands that were fitted to HSE06's levels at fewer k-points."}, "notes": ["Each mass is that of one parabolic band with as many holes and the same conductivity or Seebeck coefficient.", "The values without an axis are for grains of all orientations side by side. In so low a symmetry the axes are the conductivity's principal ones, which are found anew at each doping and temperature.", "While one sign of carrier conducts, the coefficient depends on how the relaxation time changes with energy, and not on its length. The second set of values has scattering in proportion to the density of states, which in doped crystals missed measurements by more, nearly always falling short, and sometimes had the wrong sign.", "Doping only moves the Fermi level in the static crystal's bands, which is crude at 10²¹ per cm³. Phonon drag and polarons are left out, and whether the crystal can be so doped or so heated isn't calculated.", "The remaining notes are on the crystal's structure and ground state.", "The gap in r²SCAN is typically 20 to 30% too narrow, by our tests."], "caution": "Some of these results are doubtful; see the notes after them.", "values": {"net_doping_per_cm3": [1e+18, 1e+19, 1e+20, 1e+21], "seebeck_coefficient_microvolt_per_K": {"300 K": [681, 482, 285, 102], "600 K": [755, 556, 358, 168], "900 K": [803, 604, 406, 214]}, "seebeck_coefficient_with_scattering_by_density_of_states_microvolt_per_K": {"300 K": [662, 463, 265, 76], "600 K": [719, 520, 322, 126], "900 K": [756, 558, 360, 163]}, "seebeck_coefficient_by_axis_microvolt_per_K": {"best conducting": {"300 K": [676, 478, 280, 94], "600 K": [742, 544, 346, 153], "900 K": [784, 585, 387, 192]}, "second": {"300 K": [685, 487, 290, 115], "600 K": [784, 586, 389, 205], "900 K": [846, 647, 449, 258]}, "third": {"300 K": [722, 524, 327, 146], "600 K": [803, 604, 406, 208], "900 K": [845, 647, 448, 251]}}, "conductivity_over_relaxation_time_1e18_per_ohm_m_s": {"300 K": [0.02, 0.2, 2.0, 18], "600 K": [0.017, 0.17, 1.7, 16], "900 K": [0.015, 0.15, 1.5, 14]}, "conductivity_over_relaxation_time_by_axis_1e18_per_ohm_m_s": {"best conducting": {"300 K": [0.047, 0.47, 4.6, 42], "600 K": [0.039, 0.39, 3.8, 34], "900 K": [0.03, 0.3, 3.0, 27]}, "second": {"300 K": [0.008, 0.08, 0.79, 7.7], "600 K": [0.008, 0.08, 0.8, 8.1], "900 K": [0.008, 0.08, 0.8, 8.1]}, "third": {"300 K": [0.0042, 0.042, 0.43, 5.4], "600 K": [0.0054, 0.054, 0.55, 6.0], "900 K": [0.0057, 0.057, 0.57, 5.8]}}, "fermi_level_below_the_valence_band_top_eV": {"300 K": [-0.15, -0.09, -0.03, 0.07], "600 K": [-0.34, -0.23, -0.1, 0.04], "900 K": [-0.56, -0.39, -0.2, -0.01]}, "conductivity_mass_in_electron_masses": {"300 K": [1.4, 1.4, 1.4, 1.5], "600 K": [1.6, 1.6, 1.6, 1.7], "900 K": [1.9, 1.9, 1.9, 2.1]}, "seebeck_mass_in_electron_masses": {"300 K": [4.3, 4.3, 4.2, 3.7], "600 K": [3.8, 3.8, 3.8, 3.6], "900 K": [3.7, 3.7, 3.6, 3.6]}, "highest_power_factor_over_relaxation_time_1e10_W_per_m_K2_s": {"300 K": 22, "600 K": 46, "900 K": 62}, "doping_at_that_power_factor_per_cm3": {"300 K": 4e+20, "600 K": 1e+21, "900 K": 1e+21}, "seebeck_coefficient_at_that_power_factor_microvolt_per_K": {"300 K": 164, "600 K": 168, "900 K": 214}, "gap_of_these_bands_eV": 2.24}, "structure": {"cell": {"a": 9.827, "b": 3.657, "c": 6.711, "beta": 115.84}, "sites": [["Pb", "2a", 0, 0, 0], ["Ti", "4i", 0.177, 0, 0.6155], ["O", "4i", 0.0156, 0, 0.6932], ["O", "4i", 0.2899, 0, 0.4145], ["O", "4i", 0.3484, 0, 0.8946]], "relaxed_in": "r²SCAN", "starting_structure": "a calculated one, made by putting other elements into a structure from the Materials Project or the Crystallography Open Database and relaxing it with the learned potential PET-OMat"}, "ground_state": {"method": "r²SCAN", "program": "dft", "energy_above_hull_meV_per_atom": 17, "magnetic_order": "none"}, "notes_on_the_results": {"notes": ["HSE06's levels were calculated at every k-point. A rough fit to them, from r²SCAN's bands, served only to choose the first of those k-points.", "The bands have a gap of 2.24 eV, against a gap of 1.42 eV in r²SCAN with spin–orbit coupling.", "Within 0.3 eV of their top, the valence bands have maxima at the zone-boundary point k = (0.5, 0.5, −0.5) (one valley), at a point near k = (0.01, 0.27, 0.49) (2 valleys, 0.22 eV lower) and at a point near k = (0.86, 0.18, 0.02) (2 valleys, 0.28 eV lower). Here k is in the reciprocal axes of the conventional cell. Valleys with a barrier of under 15 meV between them count as one. Where two bands cross, the interpolation can make the crossing look like a valley.", "The sums count the calculated bands' states within 1.2 eV of the band edges, with BoltzTraP2's limit on the Fermi function's argument (fd._FD_XMAX) set to 60. For the second set, our script finds the mean squared velocity at each energy in bins of 0.005 meV, on up to eight randomly shifted k-meshes.", "BoltzTraP2 interpolated the bands from 483 k-points that symmetry leaves distinct, and misses further points near the edges by about 1 meV. As a check, the sums were repeated with those further points in the interpolation, with other random shifts. That changes the given tables of Seebeck coefficients and conductivities by 1% or less, with a coefficient's size taken as at least 86 μV/K and at most 500.", "The highest power factor is sought among the dopings of 10¹⁷ to 10²¹ per cm³ that give the coefficient the carriers' own sign, and leave the Fermi level within 0.5 eV of the gap. At 600 and 900 K it is still rising at one of those limits."]}, "run_times": {"this_property": ["r²SCAN+SOC single point with band energies, 7 runs (9 atoms, 100 k-points): from 7 s (bands at 15 k-points) to 19 s (bands at 151 k-points) on 16 vCPUs (AMD EPYC), summing to 91 s.", "Gaussian-process model of a hybrid's correction to the bands, 3 runs: 2 to 3 s each on 4 vCPUs (AMD EPYC), summing to 7 s.", "HSE06+SOC single point with band energies, 6 runs (9 atoms, 45 k-points, light settings): from 45 s (bands at 5 k-points) to 8.8 min (bands at 256 k-points) on 16 vCPUs, summing to 19 min.", "BoltzTraP2, band interpolation and Boltzmann transport, 2 runs (9 atoms, 7 bands): 39 s (483 irreducible k-points) and 42 s (523 irreducible k-points) on 4 vCPUs (Intel Xeon).", "BoltzTraP2, band interpolation and search for valleys (9 atoms, 7 bands, 483 irreducible k-points): 15 s on 4 vCPUs (Intel Xeon).", "Together these used 5.7 vCPU-hours."]}}